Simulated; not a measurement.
{"formula": "VTcSe4", "space_group": "Cm", "property": "one free layer's structure and bands, and the energy to peel it off the crystal", "method": {"name": "r²SCAN+rVV10", "program": "dft", "known_error": "In our tests its exfoliation energies lay within the wide scatter of measurements for three crystals and 35% under the one measurement for a fourth, and of gapless layers only graphene has been compared, whose work function it put 0.3 eV too low."}, "notes": ["The layer is polar, so its work functions are for its lower face and then its upper one, by the heights in its structure.", "The layer's values leave out spin–orbit coupling.", "The shortest contact between the crystal's layers is Se–Se.", "The layer was relaxed with about 14 Å of vacuum between its images, keeping its symmetry, and wasn't tested for distortions or unstable vibrations. Its cell is converged to about 0.3% by its stress, with any steps made between relaxations in fixed cells.", "The space group and the ground state are the bulk crystal's, as are the sizes of the errors in the later notes, though their warnings about the method hold for the layer too."], "values": {"exfoliation_energy_meV_per_Å2": 21.7, "exfoliation_energy_meV_per_atom": 68, "layer_band_gap_eV": 0.0, "layer_work_function_eV": [5.27, 5.33], "layer_step_in_vacuum_level_eV": 0.06, "layer_magnetic_order": "none", "layer_thickness_between_outermost_nuclei_Å": 3.6, "layer_strain_when_freed_percent": {"least": -0.4, "greatest": -0.2}, "layer_spacing_in_the_crystal_Å": 6.46, "shortest_contact_between_layers_Å": 3.71}, "structure": {"free_layer": {"layer_group_in_its_standard_setting": "pm11", "cell": {"a": 3.222, "b": 5.81, "gamma": 90.0}, "columns": ["element", "x", "y", "height_Å"], "atoms": [["V", 0.0, 0.0515, 0.084], ["Tc", 0.5, 0.6673, -0.073], ["Se", 0.0, 0.787, -1.8], ["Se", 0.5, 0.2807, -1.355], ["Se", 0.0, 0.4308, 1.367], ["Se", 0.5, 0.9466, 1.8]], "relaxed_in": "r²SCAN+rVV10"}, "bulk_crystal": {"cell": {"a": 13.218, "b": 3.236, "c": 5.822, "beta": 102.26}, "sites": [["V", "2a", 0, 0, 0], ["Tc", "2a", 0.4888, 0, 0.6101], ["Se", "2a", 0.0997, 0, 0.4276], ["Se", "2a", 0.3902, 0, 0.1758], ["Se", "2a", 0.6328, 0, 0.9605], ["Se", "2a", 0.855, 0, 0.6632]], "relaxed_in": "r²SCAN+rVV10", "starting_structure": "a calculated one from the Alexandria database"}}, "ground_state": {"method": "r²SCAN+rVV10", "program": "dft", "energy_above_hull_meV_per_atom": 57, "magnetic_order": "none"}, "notes_on_the_results": {"notes": ["The layer's bands touch or nearly do, so in this method any gap is under 0.05 eV."]}, "run_times": {"this_property": ["r²SCAN+rVV10 single point, 10 runs (6 atoms): from 28 s to 83 s (both of those: 1,870 k-points) on 16 vCPUs, summing to 9.5 min.", "r²SCAN+rVV10 single point, 2 runs (6 atoms, 170 k-points, cell with vacuum): 32 to 61 s each on 4 vCPUs (Intel Xeon).", "r²SCAN+rVV10 relaxation in a fixed cell, 4 runs (6 atoms, 170 k-points, cell with vacuum): from 23 s (5 steps) to 60 s (4 steps) on 16 vCPUs, summing to 2.3 min.", "r²SCAN+rVV10 single point with band energies, 3 runs (6 atoms, 170 k-points, cell with vacuum): from 22 s (bands at 197 k-points) to 37 s (bands at 90 k-points) on 16 vCPUs (Intel Xeon), summing to 91 s.", "Together these used 3.7 vCPU-hours."]}}